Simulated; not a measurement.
{"property": "migration barrier of a dopant or an impurity", "host": "ZrSiO4", "host_structure": "zircon-type", "guest": "C", "defect": "interstitial C", "charge": 4, "unpaired_electrons": 0, "choice_of_charge": "A rough first look in r²SCAN tried the charges +4, +2, 0 and −2. This one was taken as the lowest of those over part of the gap. It needn't be the stable one at a given Fermi level.", "definition": "The highest point of the lowest path that was found on which the guest can travel without end in at least one direction, counted from the defect's lowest form (a form is a relaxed local minimum), at a fixed charge and spin. As for diffusion in equilibrium, the path needn't pass through that form, though a guest that starts there has to get out of it first. The guest may take a host atom's site while that atom stays beside it (within 3.3 Å for the lowest form, unless the path has a lower one, and about 4.7 Å on the way, or 0.3 Å more in the larger cell). It leaves out the energy to form the defect, and any trapping at others.", "method": "Plane-wave PAW DFT in our DFT code, on the host's r²SCAN lattice, with the supercell fixed and all atoms free. Forms were relaxed from many starts and joined by climbing-image elastic bands, in r²SCAN at 420 eV, in 96 sites with one mean-value k-point. The search then went on from its low forms and hops in 324 sites with the Γ point. In all it took 137 relaxations and 108 bands in r²SCAN. r²SCAN's barrier is from single points on the deciding structures, at 520 eV with one mean-value k-point. HSE06's adds to each of those the change from r²SCAN to HSE06 in the 96-site cell, where both relaxed the forms and the bands. HSE06 had no search of its own. The barrier has no spin polarisation. Single points at 420 eV, with the searches' k-points, then tested the lowest form and the highest saddle against r²SCAN's triplet and, if that lay under 2.5 eV above, against a start with opposite spins. Warnings about magnetism can come from those. A charged cell has a uniform background, and no correction, which would nearly cancel in a barrier. There is no zero-point, thermal, spin–orbit or added dispersion term.", "known_errors": "Against measured barriers of interstitials, r²SCAN missed 13 in covalent semiconductors, mostly silicon, by 0.11 eV on average (at worst 0.75 too low); 5 of H, Li and He in TiO₂, SnO₂ and In₂O₃ by 0.42 eV on average (at worst 1.15 too low); and 10 loosely measured ones, most in nitrides, by 0.43 eV on average (at worst 1.15 too low). HSE06 did about as well. None was of a halogen or in HfO₂, ZrO₂ or Al₂O₃, and a measured barrier can include trapping or be along a harder direction. The search can miss a lower form or path. A second one, with other random starts and twice the effort, moved 3 of 97 barriers by over 0.1 eV. VASP, on the same structures, came within 0.02 eV of 18 r²SCAN barriers of closed-shell defects in hosts with a gap, on average, and 0.11 at worst.", "migration_barrier_eV": {"r2SCAN": 2.14, "HSE06": 2.08}, "r2SCAN_barrier_is_for_travel": "along [0 0 1]", "directions": {"about": "These are r²SCAN's as relaxed, and those by extent count from form A. Directions and planes are in the conventional cell, and stand for their equivalents, which together may span more dimensions than one path does. All but the lowest had a lighter search, and so are upper bounds.", "r2SCAN_barriers_by_extent_of_travel_eV": {"along [0 0 1]": 2.14, "in all three dimensions": 2.83}}, "path": {"about": "Structures and energies here are r²SCAN's as relaxed, before the final single points, and energies count from form A. A letter stands for all of a form's copies by symmetry, and a hop may be taken either way. Up to five of the lowest forms are listed, with those on the path. Other atoms than those named may lie well off their sites.", "forms": {"A": {"r2SCAN_energy_eV": 0.0, "is": "C between the sites, with a displaced Si atom 3.5 Å from it. Nearest to the guest are 3 O at 1.24 to 1.41 Å."}, "B": {"r2SCAN_energy_eV": 0.41, "is": "C between the sites, with a displaced Si atom 3.1 Å from it. Nearest to the guest are 3 O at 1.24 to 1.38 Å."}, "C": {"r2SCAN_energy_eV": 0.61, "is": "C 0.5 Å from a site of Si, with a displaced Si atom 2.6 Å from it. Nearest to the guest are 3 O at 1.26 to 1.36 Å."}, "D": {"r2SCAN_energy_eV": 0.62, "is": "C 0.6 Å from a site of Si, with a displaced Si atom 3.2 Å from it. Nearest to the guest are 3 O at 1.28 to 1.30 Å."}, "E": {"r2SCAN_energy_eV": 0.64, "is": "C 0.6 Å from a site of Si, with a displaced Si atom 2.5 Å from it. Nearest to the guest are 2 O at 1.23 to 1.24 Å and 1 O at 1.45 Å."}, "F": {"r2SCAN_energy_eV": 0.7, "is": "C between the sites, with a displaced Si atom 2.9 Å from it. Nearest to the guest are 2 O at 1.16 Å."}, "G": {"r2SCAN_energy_eV": 1.53, "is": "C between the sites. Nearest to the guest are 3 O at 1.23 to 1.33 Å."}, "H": {"r2SCAN_energy_eV": 1.55, "is": "C between the sites. Nearest to the guest are 3 O at 1.25 to 1.35 Å."}}, "hops": [{"hop": 1, "between": ["A", "B"], "largest_moves": "O by 1.0 Å, O by 1.0 Å and C by 0.7 Å", "r2SCAN_energies_along_it_eV": [0.0, 0.68, 0.73, 1.08, 0.67, 0.41]}, {"hop": 2, "between": ["G", "A"], "largest_moves": "Si by 1.3 Å and C by 0.8 Å", "r2SCAN_energies_along_it_eV": [1.53, 1.66, 1.53, 1.46, 1.06, 0.69, 0.0]}, {"hop": 3, "between": ["G", "H"], "largest_moves": "Si by 0.7 Å and O by 0.7 Å", "r2SCAN_energies_along_it_eV": [1.53, 1.72, 2.02, 1.74, 1.55]}, {"hop": 4, "between": ["H", "H"], "largest_moves": "C by 1.0 Å", "r2SCAN_energies_along_it_eV": [1.55, 2.14, 2.14, 1.81, 1.55], "is_the_highest": true}, {"hop": 5, "between": ["A", "A"], "largest_moves": "C by 0.8 Å, O by 0.7 Å and O by 0.7 Å", "r2SCAN_energies_along_it_eV": [0.0, 0.24, 0.59, 0.24, 0.0]}], "a_sequence_of_hops_that_repeats": [1, 2, 3, 4, 3, 2, 5, 1], "at_the_highest_saddle": "Nearest to the guest are 3 O at 1.29 to 1.41 Å and 1 O at 1.77 Å."}, "r2SCAN_as_relaxed_by_sites_in_the_supercell_eV": {"96": 2.19, "324": 2.14, "96, for the larger cell's form and saddle": 2.19}, "structures": {"about": "The cells are the host's r²SCAN ones. The atoms are those within 4.5 Å of the guest, in Å from it, as r²SCAN relaxed them. The saddle needn't lie beside the lowest form.", "space_group": "I4_1/amd (141)", "conventional_cell_ang": [[6.624, 0.0, 0.0], [0.0, 6.624, 0.0], [0.0, 0.0, 5.988]], "supercell_ang": [[-9.935, 9.935, 8.982], [9.935, -9.935, 8.982], [9.935, 9.935, -8.982]], "lowest_form": ["C 0.00 0.00 0.00", "O -0.34 0.94 -0.74", "O 0.63 0.06 1.08", "O -0.25 -1.33 -0.39", "O -2.45 0.15 0.61", "Si 1.06 -1.86 -1.42", "O 1.13 -0.65 -2.47", "O 2.18 1.58 -1.01", "Zr 0.97 -2.05 1.77", "O 2.11 -1.96 -0.22", "O -1.18 -1.95 2.00", "O -2.51 -0.70 -1.75", "O 1.08 2.67 1.30", "Zr -2.52 1.39 -1.35", "Zr -2.56 -1.95 0.15", "Si -2.42 1.40 1.66", "O -1.17 1.41 2.69", "Zr 0.95 1.39 -2.94", "Si 2.18 2.67 0.15", "O -2.39 2.59 0.55", "Zr 0.86 1.44 3.21", "O -1.17 1.36 -3.20", "O 0.89 -0.70 3.54", "O 0.82 -3.12 -2.36", "O 3.01 -1.90 2.10", "O 2.91 1.20 2.71", "Si -2.41 -1.91 -2.84", "O 0.71 3.42 -2.41", "O 4.22 0.18 0.51", "O 0.83 -4.00 1.19", "O -2.34 -3.11 -1.73", "Si -2.38 -1.93 3.12", "O -1.17 -1.86 -3.88"], "highest_saddle": ["C 0.00 0.00 0.00", "O -0.54 1.11 -0.40", "O -0.52 -1.17 0.19", "O 0.90 0.22 1.06", "O 0.94 -0.30 -1.47", "Si 1.60 1.77 1.06", "Si 1.59 -1.80 -1.38", "O -2.66 0.37 1.06", "O 2.15 1.89 -0.41", "O 2.14 -1.97 0.11", "Zr 0.82 -1.84 2.10", "O -2.65 -0.49 -1.33", "Zr 0.82 1.67 -2.39", "Zr -2.64 -1.71 0.61", "Zr -2.64 1.59 -0.89", "O -1.28 -1.72 2.50", "O 0.58 2.78 1.73", "O -1.28 1.59 -2.77", "O 0.60 -2.88 -2.01", "Si -2.57 1.60 2.11", "O -1.34 1.53 3.18", "O 2.56 1.54 2.45", "O -2.51 2.80 1.02", "Si -2.57 -1.71 -2.39", "O 0.79 -0.44 3.91", "O -2.50 -2.91 -1.30", "O -1.34 -1.65 -3.47", "O 2.59 -1.71 -2.77", "O 2.89 -1.67 2.50", "Zr 0.61 1.71 3.76", "O 0.71 3.66 -1.92", "O 0.72 -3.80 1.63", "O 0.79 0.32 -4.22", "O 2.90 1.56 -2.80", "O 4.25 0.36 0.96", "O 4.25 -0.49 -1.27", "Zr 0.62 -1.81 -4.03"]}, "warnings_in_any_run_including_those_set_aside": {"cutoff_below_recommended": "The cutoff of 420 eV is below the recommended 500 eV.", "lost_moment": "An atom or the cell lost its initial magnetic moment.", "changed_orbitals": "An atom's p, d or f electrons moved to other orbitals or atoms between two SCF runs.", "neb_end_point": "The first end point is at least 1.450 eV higher than another geometry on the same side of the energy maximum, so the barrier from this end point is underestimated."}, "run_times": ["a first look at one charge, with several r²SCAN relaxations side by side, in our DFT code (97 atoms): 382 s on 16 vCPUs (AMD EPYC).", "a stretch of the search, which is many r²SCAN relaxations and elastic bands, in our DFT code, 3 runs (97 to 325 atoms): 2,330 to 6,393 s each on 16 vCPUs (AMD EPYC).", "r²SCAN single point, in our DFT code, 2 runs (97 atoms): 19 to 26 s each on 16 vCPUs (AMD EPYC).", "r²SCAN single point, at the higher cutoff and on the finer mesh, in our DFT code, 3 runs (325 atoms): 94 to 101 s each on 16 vCPUs (AMD EPYC).", "relaxations in r²SCAN and then in HSE06, in our DFT code (97 atoms): 74 s on 16 vCPUs (AMD EPYC).", "elastic bands in r²SCAN and then in HSE06, with their ends' relaxations, in our DFT code, 2 runs (97 atoms): 254 to 314 s each on 16 vCPUs (AMD EPYC).", "HSE06 single point, in our DFT code (97 atoms): 58 s on 16 vCPUs (AMD EPYC).", "r²SCAN single points that test a closed shell against spin-polarised states, in our DFT code, 3 runs (97 to 325 atoms): 53 to 372 s each on 16 vCPUs (AMD EPYC)."]}